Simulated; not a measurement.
{"formula": "LaYCo2Sn2C", "space_group": "Cm", "property": "plasma frequency and Fermi velocity", "method": {"name": "r²SCAN", "program": "The DFT code and BoltzTraP2 26.3.1", "known_error": "In our tests on 28 metals, its plasma frequencies missed the measured ones by 13% in the median and were mostly too high, most of all in the magnets Fe and FeSn, at 1.7 and 2.6 times the measured."}, "notes": ["BoltzTraP2 interpolated the bands from 432 irreducible k-points. The sums over the Fermi surface are at 300 K, without spin–orbit coupling. The plasma frequency is Drude's, unscreened. All electrons are taken to have one mean free path λ, which isn't calculated. Correlations that make electrons heavier are left out.", "The remaining notes are on the crystal's structure and ground state.", "r²SCAN puts the magnetic metals Cr, Fe and Co too low in energy beside many of their compounds, so one that has been made can seem unstable, most of all where that element is among its competing phases."], "structure": {"cell": {"a": 10.969, "b": 4.276, "c": 7.277, "beta": 126.28}, "sites": [["La", "2a", 0, 0, 0], ["Y", "2a", 0.1148, 0, 0.6538], ["Co", "2a", 0.3804, 0, 0.5858], ["Co", "2a", 0.7429, 0, 0.0695], ["Sn", "2a", 0.3888, 0, 0.2364], ["Sn", "2a", 0.7319, 0, 0.4271], ["C", "2a", 0.565, 0, 0.8205]], "relaxed_in": "r²SCAN", "starting_structure": "a calculated one from the Open Quantum Materials Database"}, "values": {"plasma_frequency_eV": 3.34, "rms_fermi_velocity_1e5_m_per_s": 3.9, "resistivity_times_mean_free_path_1e-16_ohm_m2": 18.4, "lowest_plasma_frequency_eV": 2.56, "highest_plasma_frequency_eV": 3.75, "resistivity_times_mean_free_path_along_best_axis_1e-16_ohm_m2": 15.1, "resistivity_times_mean_free_path_along_worst_axis_1e-16_ohm_m2": 25.7}, "ground_state": {"method": "r²SCAN", "program": "dft", "energy_above_hull_meV_per_atom": 78, "magnetic_order": "none"}, "notes_on_the_results": {"notes": ["The plasma frequency is 3.75 eV along b, 3.59 at 2° from the normal to the bc plane and 2.56 at 2° from c, with a root mean square of 3.34. On their own k-mesh, these sums have 0.55 states per eV and atom at the Fermi level.", "The resistivity times λ is 15.1 × 10⁻¹⁶ Ω m² along b, 17.3 at 3° from the normal to the bc plane and 25.7 at 3° from c, with a harmonic mean of 18.4."]}, "run_times": {"this_property": ["r²SCAN single point with band energies, 3 runs (7 atoms, 360 k-points): from 13 s (bands at 164 k-points) to 22 s (bands at 432 k-points) on 16 vCPUs (AMD EPYC), summing to 55 s.", "BoltzTraP2, band interpolation and Boltzmann transport, 2 runs (7 atoms, 4 bands): 3 s (164 irreducible k-points) and 3 s (432 irreducible k-points) on 4 vCPUs (AMD EPYC).", "Together these used 15 vCPU-minutes."]}}